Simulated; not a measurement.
{"formula": "Hf2TiPd4As4", "space_group": "Pm", "property": "band gap", "method": {"name": "HSE06, without phonons or spin–orbit coupling, but for the values that name the coupling", "program": "dft", "known_error": "In our tests HSE06 closed several narrow gaps, of up to 0.3 eV, and an optical one of 0.75 eV. A zero can also be false where the real crystal has a lower symmetry."}, "caution": "The crystal's structure or ground state is in some doubt; see the notes after the results.", "structure": {"cell": {"a": 6.489, "b": 3.863, "c": 7.662, "beta": 90.76}, "sites": [["Hf", "1a", 0, 0, 0], ["Hf", "1b", 0.0871, 0.5, 0.3809], ["Ti", "1a", 0.5042, 0, 0.8724], ["Pd", "1a", 0.3988, 0, 0.259], ["Pd", "1a", 0.9094, 0, 0.6286], ["Pd", "1b", 0.1795, 0.5, 0.7508], ["Pd", "1b", 0.6928, 0.5, 0.1263], ["As", "1a", 0.3289, 0, 0.5752], ["As", "1a", 0.7995, 0, 0.3163], ["As", "1b", 0.2941, 0.5, 0.0612], ["As", "1b", 0.7616, 0.5, 0.8043]], "relaxed_in": "r²SCAN", "starting_structure": "a calculated one from the Open Quantum Materials Database"}, "values": {"band_gap_eV": 0.0, "band_gap_with_spin_orbit_eV": 0.0}, "ground_state": {"method": "r²SCAN", "program": "dft", "energy_above_hull_meV_per_atom": 5, "band_gap_eV": 0.0, "band_gap_with_spin_orbit_eV": 0.0, "magnetic_order": "none"}, "notes_on_the_results": {"notes": ["The valence and conduction bands overlap, by at least 0.22 eV.", "When HSE06 is made self-consistent with spin–orbit coupling, any gap is still under 0.05 eV.", "The remaining notes are on the crystal's structure and ground state.", "The ground state's bands, in r²SCAN, touch or overlap only slightly, and that functional can close a real gap."]}, "run_times": {"this_property": ["HSE06 single point with band energies (11 atoms, 105 k-points, bands at 15 k-points): 72 s on 16 vCPUs (AMD EPYC).", "HSE06+SOC single point with band energies (11 atoms, 105 k-points, bands at 4 k-points): 5.3 min on 32 vCPUs (AMD EPYC).", "Together these used 3.2 vCPU-hours."]}}